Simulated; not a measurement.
{"material": "amorphous SiO₂/largely crystalline HfO₂ with an oxide layer of 75% Po and 25% In", "family": "dipole layers between amorphous silica and largely crystalline hafnia", "design": {"dopant": "Po", "codopant": "In", "share": 25}, "added_cations_1e14_per_cm2": {"In": 1.81, "Po": 5.44}, "method": "Learned potentials made this structure. NEP89 quenched the two films, and PET-MAD relaxed them, and then, with every mass set to 25 u, melted the middle of the stack at 5000 K, held it at 3200 K for 4.5 ps, cooled it to 1400 K in 9 ps and then to 100 K, and relaxed it. r²SCAN at 500 eV (PAW, Γ point, dipole correction) then relaxed it for up to 12 steps, towards 0.12 eV/Å. Atoms tagged 0 stayed where the potentials put them, and those tagged 2 moved as one body. The undoped stacks' and crystalline oxides' values were calculated beforehand in the DFT code, with the same PAW files. A threshold shift is the vacuum step of a blank, which is the same stack with a layer of HfO₂, less this stack's.", "check_against_measurements": "This method missed its check: for six elements, differences between mean shifts were 0.32 V off, where 0.25 was allowed and predicting no change gives 0.44. That supports a large change's direction, and not its size. The other quantities are unchecked. No measured shift was compared for In. No measured shift was compared for Po.", "limits": "There is no silicon channel, gate metal or fixed charge, and the layer was put at the interface by hand. The potentials have no explicit long-range electrostatics. PET-MAD's energies favour large dipoles more than r²SCAN's do, so it probably exaggerates differences between layers. The slab's free faces can set its gap. The melt's height is fixed by an assumed volume for each oxide, which the added thickness mostly repeats.", "note": "This is one small glass. Its step scatters from glass to glass by 0.6 to 1.2 V, depending on the layer, so only the mean of many is a prediction. A state's shares are as the DFT code divides it among the atoms, and another division would give other shares.", "zero_of_the_shifts": "The blank only adds HfO₂ to HfO₂, which should shift nothing, yet its vacuum step lies 0.26 ± 0.05 V from that of the stack with no layer, for an unknown cause. So the zero of these shifts is unsure by about that much, and those from the blank were mostly more negative than the measured ones.", "threshold_shift_of_all_cells_V": {"mean": -0.716, "standard_error": 0.068, "cells": 125, "mean_from_the_stack_with_no_layer": -0.455}, "r2SCAN": {"vacuum_step_hafnia_less_silica_eV": -2.471, "slab_gap_eV": 1.632, "highest_filled_state_shares": {"Si": 0.06, "O": 0.94, "Hf": 0.0, "Po": 0.0, "In": 0.0}, "lowest_empty_state_shares": {"Si": 0.01, "O": 0.46, "Hf": 0.03, "Po": 0.49, "In": 0.02}, "threshold_shift_V": 0.539, "largest_force_left_eV_per_angstrom": 0.065, "dopants": {"In": {"effective_coordination_number": 4.95, "oxygen_bond_angstrom": 2.138, "share_of_its_oxygens_on_Si": 0.56, "share_of_its_oxygens_on_Hf": 0.11}, "Po": {"effective_coordination_number": 4.0, "oxygen_bond_angstrom": 2.094, "share_of_its_oxygens_on_Si": 0.22, "share_of_its_oxygens_on_Hf": 0.44}}, "Si_O_Si_bridges": 43, "oxygens_on_one_Si": 10, "O_O_bonds": 0}, "structure_from_the_learned_potentials": {"cell_angstrom": [10.5, 10.5, 29.0], "elements": "Si O O O O Si Si O O O Si O Si O O Si Si O Si Si O O O O O O O Si O O Si O O O O O O O Si O Si Si O O Si O Si O O O O Si O O O O Si O O O Si O O Si O O Si O O Si Si Si O Hf Hf O O O O O O O O Hf O Hf O O O O O Hf O Hf O Hf O O O O O Hf Hf O O Hf Hf O O O O O Hf Hf O O O O Hf Hf O O O O Hf Hf O O O O Hf Hf O O Hf Hf O Hf Hf O O O Hf O O Po O O Po Po O O Po O In O O Po O O Po O O O O O In", "tags": "00000101101101110010101010110010110000110110010101101101111000011010010022122212111111222121212112212111221211122211112212211211122222211221221111111111111111111111111", "positions_angstrom": [[2.89, 8.423, 5.577], [7.888, 6.806, 5.925], [8.286, 2.009, 6.904], [9.665, 8.575, 5.429], [4.387, 8.602, 5.002], [4.463, 9.539, 12.112], [6.776, 9.222, 8.459], [4.196, 3.346, 9.617], [0.125, 4.193, 12.252], [8.072, 8.752, 7.595], [1.838, 9.377, 10.858], [0.257, 5.709, 10.078], [1.938, 3.24, 6.644], [6.963, 0.01, 9.367], [9.64, 7.374, 12.481], [9.292, 5.156, 9.62], [1.843, 8.073, 8.118], [3.144, 2.26, 6.164], [8.262, 6.652, 12.154], [1.388, 6.0, 6.119], [6.257, 2.198, 10.413], [4.971, 0.527, 5.412], [1.258, 8.88, 12.292], [1.742, 9.541, 5.22], [7.84, 5.579, 13.291], [8.966, 5.626, 8.114], [9.171, 3.533, 9.787], [0.175, 6.737, 15.766], [0.643, 9.047, 7.577], [0.4, 2.81, 6.34], [1.236, 0.924, 9.163], [2.182, 4.626, 5.881], [5.612, 5.703, 10.906], [0.679, 7.796, 14.568], [7.006, 9.18, 5.167], [5.868, 2.868, 5.856], [1.496, 6.551, 7.65], [10.315, 5.756, 5.821], [0.646, 7.579, 12.975], [6.281, 7.968, 9.414], [8.16, 8.385, 6.0], [6.818, 0.688, 10.823], [5.73, 10.499, 11.795], [10.125, 0.452, 5.949], [8.85, 5.644, 6.49], [1.672, 2.16, 10.269], [0.329, 9.528, 6.039], [0.701, 10.383, 10.325], [4.987, 1.571, 7.916], [8.276, 0.723, 11.46], [1.551, 6.333, 12.452], [9.874, 1.693, 6.921], [8.312, 5.802, 10.742], [4.611, 8.059, 11.488], [2.157, 7.042, 5.142], [7.11, 7.73, 11.884], [5.898, 7.295, 10.852], [2.409, 4.533, 10.825], [8.175, 3.114, 12.533], [5.635, 9.435, 7.332], [4.702, 1.822, 6.323], [6.578, 3.609, 8.218], [3.113, 8.473, 7.194], [1.054, 5.206, 11.395], [2.44, 0.527, 8.29], [1.97, 3.516, 8.229], [2.594, 3.377, 9.693], [10.328, 1.296, 8.406], [8.047, 4.34, 6.026], [5.51, 2.651, 9.004], [7.188, 3.207, 6.748], [5.518, 9.542, 5.718], [3.5, 2.1, 22.171], [10.5, 0.63, 23.564], [1.497, 7.533, 18.692], [6.996, 2.1, 22.175], [5.245, 4.587, 23.94], [5.251, 7.028, 23.991], [5.266, 8.701, 20.241], [5.252, 9.837, 23.937], [3.192, 10.154, 11.313], [5.274, 0.711, 20.115], [4.568, 6.117, 17.081], [3.521, 9.989, 19.798], [0.332, 3.421, 18.227], [0.092, 4.581, 19.772], [10.497, 4.628, 21.983], [10.494, 7.351, 22.178], [0.005, 9.879, 21.979], [8.807, 0.767, 19.939], [1.752, 9.834, 23.934], [5.405, 7.573, 18.47], [3.497, 4.628, 21.985], [3.526, 4.677, 19.912], [10.498, 2.102, 22.177], [6.869, 4.742, 19.738], [1.71, 8.757, 20.386], [3.498, 7.349, 22.181], [8.746, 4.587, 23.939], [10.114, 6.414, 19.069], [7.002, 7.347, 22.172], [1.873, 2.196, 18.333], [8.76, 7.728, 18.308], [1.456, 6.869, 16.788], [1.752, 1.776, 23.987], [3.501, 0.63, 23.562], [5.201, 2.109, 18.598], [8.744, 7.032, 23.998], [8.722, 8.692, 20.3], [5.268, 3.409, 20.344], [8.7, 3.953, 20.231], [3.504, 9.874, 21.98], [6.998, 5.881, 23.568], [8.746, 3.217, 22.466], [6.397, 3.782, 18.079], [3.398, 8.368, 18.498], [0.007, 8.973, 18.323], [0.005, 2.247, 13.959], [6.997, 0.632, 23.566], [8.748, 8.467, 22.463], [6.44, 0.264, 14.988], [1.746, 4.584, 23.939], [8.752, 9.84, 23.931], [7.253, 6.391, 18.644], [7.432, 1.457, 16.239], [1.747, 8.465, 22.463], [9.216, 0.624, 16.065], [1.593, 0.723, 19.677], [5.301, 2.166, 16.365], [5.246, 1.78, 23.993], [5.247, 3.22, 22.466], [5.251, 8.465, 22.464], [1.742, 7.026, 23.993], [6.998, 9.877, 21.982], [10.493, 5.88, 23.569], [7.087, 10.228, 19.825], [1.797, 3.396, 20.368], [1.749, 3.218, 22.463], [3.495, 5.879, 23.57], [5.049, 5.979, 19.77], [8.746, 1.78, 23.993], [6.999, 4.625, 21.984], [10.39, 10.152, 19.96], [1.972, 5.874, 19.681], [5.234, 6.08, 14.424], [9.682, 2.309, 11.416], [3.189, 1.385, 14.082], [1.471, 1.388, 16.539], [3.867, 7.132, 15.411], [3.202, 3.313, 13.599], [4.234, 9.35, 13.736], [9.319, 7.297, 16.449], [4.495, 0.135, 15.44], [6.898, 1.041, 18.128], [9.21, 4.094, 14.182], [5.27, 3.444, 13.557], [2.051, 8.21, 9.727], [5.588, 4.295, 15.822], [5.015, 8.563, 16.339], [3.509, 3.407, 18.341], [0.432, 0.618, 15.036], [0.031, 5.284, 15.128], [3.426, 4.116, 15.428], [3.657, 0.775, 18.186], [7.02, 8.893, 18.255], [7.722, 3.266, 15.455], [6.515, 4.31, 12.064]]}, "structure_after_r2SCAN": {"cell_angstrom": [10.5, 10.5, 29.0], "elements": "Si O O O O Si Si O O O Si O Si O O Si Si O Si Si O O O O O O O Si O O Si O O O O O O O Si O Si Si O O Si O Si O O O O Si O O O O Si O O O Si O O Si O O Si O O Si Si Si O Hf Hf O O O O O O O O Hf O Hf O O O O O Hf O Hf O Hf O O O O O Hf Hf O O Hf Hf O O O O O Hf Hf O O O O Hf Hf O O O O Hf Hf O O O O Hf Hf O O Hf Hf O Hf Hf O O O Hf O O Po O O Po Po O O Po O In O O Po O O Po O O O O O In", "tags": "00000101101101110010101010110010110000110110010101101101111000011010010022122212111111222121212112212111221211122211112212211211122222211221221111111111111111111111111", "positions_angstrom": [[2.89, 8.423, 5.577], [7.888, 6.806, 5.925], [8.286, 2.009, 6.904], [9.665, 8.575, 5.429], [4.387, 8.602, 5.002], [4.482, 9.611, 12.059], [6.776, 9.222, 8.459], [4.216, 3.311, 9.654], [0.231, 4.185, 12.214], [8.072, 8.752, 7.595], [1.902, 9.438, 10.795], [0.259, 5.742, 10.062], [1.938, 3.24, 6.644], [7.011, 0.014, 9.352], [9.7, 7.505, 12.286], [9.314, 5.155, 9.599], [1.843, 8.073, 8.118], [3.144, 2.26, 6.164], [8.315, 6.737, 12.093], [1.388, 6.0, 6.119], [6.311, 2.21, 10.392], [4.971, 0.527, 5.412], [1.393, 8.948, 12.26], [1.742, 9.541, 5.22], [7.969, 5.664, 13.245], [8.966, 5.626, 8.114], [9.206, 3.542, 9.772], [0.222, 6.814, 15.636], [0.643, 9.047, 7.577], [0.4, 2.81, 6.34], [1.246, 0.945, 9.147], [2.182, 4.626, 5.881], [5.596, 5.754, 10.887], [0.661, 7.891, 14.444], [7.006, 9.18, 5.167], [5.868, 2.868, 5.856], [1.496, 6.551, 7.65], [10.315, 5.756, 5.821], [0.69, 7.655, 12.857], [6.253, 7.996, 9.412], [8.16, 8.385, 6.0], [6.875, 0.7, 10.8], [5.787, 10.518, 11.776], [10.125, 0.452, 5.949], [8.85, 5.644, 6.49], [1.67, 2.189, 10.271], [0.329, 9.528, 6.039], [0.713, 10.414, 10.323], [4.987, 1.571, 7.916], [8.327, 0.746, 11.446], [1.579, 6.378, 12.394], [9.874, 1.693, 6.921], [8.313, 5.804, 10.717], [4.613, 8.097, 11.52], [2.157, 7.042, 5.142], [7.129, 7.775, 11.843], [5.886, 7.339, 10.85], [2.447, 4.581, 10.761], [8.249, 3.165, 12.462], [5.635, 9.435, 7.332], [4.702, 1.822, 6.323], [6.578, 3.609, 8.218], [3.113, 8.473, 7.194], [1.095, 5.239, 11.344], [2.47, 0.529, 8.327], [1.97, 3.516, 8.229], [2.613, 3.376, 9.677], [10.328, 1.296, 8.406], [8.047, 4.34, 6.026], [5.523, 2.64, 8.996], [7.188, 3.207, 6.748], [5.518, 9.542, 5.718], [3.499, 2.311, 21.957], [10.498, 0.841, 23.35], [1.5, 7.73, 18.505], [6.995, 2.311, 21.962], [5.244, 4.798, 23.727], [5.25, 7.239, 23.778], [5.279, 8.914, 20.031], [5.251, 10.048, 23.724], [3.257, 10.237, 11.204], [5.266, 0.919, 19.912], [4.647, 6.255, 16.921], [3.513, 10.194, 19.589], [0.329, 3.644, 18.003], [0.091, 4.788, 19.566], [10.496, 4.839, 21.77], [10.493, 7.562, 21.965], [0.004, 10.09, 21.766], [8.814, 0.97, 19.744], [1.751, 10.045, 23.721], [5.42, 7.781, 18.278], [3.496, 4.839, 21.772], [3.528, 4.885, 19.703], [10.497, 2.313, 21.964], [6.868, 4.968, 19.559], [1.701, 8.973, 20.176], [3.497, 7.56, 21.968], [8.745, 4.798, 23.726], [10.118, 6.633, 18.91], [7.001, 7.558, 21.959], [1.864, 2.418, 18.122], [8.771, 7.926, 18.103], [1.506, 7.002, 16.637], [1.751, 1.987, 23.774], [3.5, 0.841, 23.349], [5.194, 2.313, 18.4], [8.743, 7.243, 23.785], [8.731, 8.899, 20.084], [5.275, 3.617, 20.125], [8.698, 4.165, 20.016], [3.503, 10.085, 21.767], [6.997, 6.092, 23.354], [8.745, 3.428, 22.252], [6.389, 4.025, 17.866], [3.399, 8.572, 18.313], [0.016, 9.166, 18.096], [-0.089, 2.184, 13.835], [6.996, 0.843, 23.353], [8.746, 8.678, 22.25], [6.444, 0.409, 14.854], [1.744, 4.795, 23.726], [8.751, 10.051, 23.718], [7.262, 6.598, 18.46], [7.454, 1.614, 16.078], [1.746, 8.676, 22.25], [9.195, 0.655, 15.993], [1.59, 0.928, 19.448], [5.341, 2.375, 16.19], [5.245, 1.991, 23.78], [5.246, 3.43, 22.252], [5.25, 8.676, 22.251], [1.741, 7.237, 23.78], [6.998, 10.088, 21.769], [10.492, 6.091, 23.356], [7.093, 10.432, 19.632], [1.801, 3.59, 20.141], [1.748, 3.429, 22.25], [3.494, 6.09, 23.357], [5.051, 6.186, 19.588], [8.745, 1.991, 23.779], [6.998, 4.836, 21.771], [10.391, 10.35, 19.748], [1.973, 6.073, 19.492], [5.483, 6.348, 14.345], [9.73, 2.304, 11.376], [3.353, 1.601, 13.965], [1.456, 1.518, 16.347], [3.984, 7.251, 15.229], [3.396, 3.51, 13.44], [4.193, 9.488, 13.678], [9.341, 7.354, 16.286], [4.515, 0.304, 15.311], [6.912, 1.264, 17.959], [9.321, 4.168, 14.066], [5.402, 3.589, 13.372], [2.066, 8.221, 9.722], [5.74, 4.513, 15.734], [5.016, 8.72, 16.205], [3.509, 3.615, 18.122], [0.381, 0.626, 14.961], [0.149, 5.346, 15.019], [3.564, 4.424, 15.203], [3.671, 0.973, 17.967], [7.037, 9.104, 18.047], [7.803, 3.435, 15.369], [6.675, 4.359, 11.872]]}, "run_times": ["melt and quench of 2 cells with the learned potential PET-MAD, 64 runs (167 atoms): 2,156 to 4,934 s each on 4 vCPUs (AMD EPYC, Intel Xeon).", "r²SCAN relaxation, 125 runs (167 atoms): 555 to 2,486 s each on 16 vCPUs (AMD EPYC, Intel Xeon).", "HSE06 single point, 4 runs (167 atoms): 668 to 1,699 s each on 16 vCPUs (AMD EPYC, Intel Xeon)."]}